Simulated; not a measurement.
{"formula": "Au2SnAs", "space_group": "R-3m", "property": "optical response and colour of a metal", "method": {"name": "r²SCAN", "program": "dft", "known_error": "In our tests on 21 metals, its reflectance near 633 nm missed the measured one by 4 percentage points in the median, but by 19 to 28 in copper, TiN and AuAl₂, and in an earlier test by 38 in VN."}, "notes": ["The spectrum is that of independent particles, without local fields or spin–orbit coupling. The free electrons' damping isn't calculated, but taken as 0.1 eV. The transitions between bands are smeared by 0.1 eV, and their lifetimes, which would smooth peaks and dips, are left out.", "A reflectance is a flat surface's at normal incidence, and the colour is that of its mirror reflection in daylight. They and ε are means over polarisations. The film is free-standing and has that mean ε, and the sunlight is AM1.5G. The sphere is far smaller than the wavelength, and a value for a range is a mean over photon energy.", "r²SCAN puts the filled d bands of Au too high, so any transitions from them begin too low, in a true metal by some tenths of an eV.", "The lowest plasmon is taken as the first energy at which ε₁ rises through zero with an ε₂ under 2, or under 5 if that zero is sharp. The strongest peak of energy loss can lie far higher. Over 8 eV ε₁ often grazes zero, so the plasmon can be many eV wide, and another zero could have counted. Its energy hasn't been tested against measurement."], "structure": {"cell": {"a": 3.924, "c": 19.065}, "sites": [["Au", "6c", 0, 0, 0.2432], ["Sn", "3a", 0, 0, 0], ["As", "3b", 0, 0, 0.5]], "relaxed_in": "r²SCAN", "starting_structure": "a calculated one from the Alexandria database"}, "values": {"unscreened_plasma_energy_of_free_electrons_eV": 7.69, "least_unscreened_plasma_energy_over_polarisations_eV": 6.78, "polarisation_of_plasmon_and_onset": "across c", "lowest_plasmon_eV": 10.27, "interband_onset_eV": null, "reflectance_percent": {"450 nm": 79, "550 nm": 79, "633 nm": 80, "650 nm": 81}, "permittivity_at_633_nm": {"ε1": -28, "ε2": 23}, "interband_ε2": {"0.5 eV": 90, "0.75 eV": 61, "1 eV": 75, "1.25 eV": 52, "1.5 eV": 40, "2 eV": 22, "3 eV": 8.5, "5 eV": 3.8}, "plasmonic_quality_−ε1/ε2_at_633_nm": 1.2, "colour_CIELAB": {"L*": 91, "a*": 1, "b*": 1, "C*": 1}, "sunlight_absorbed_by_an_opaque_piece_percent": 19, "daylight_through_a_10_nm_film_percent": 16, "width_of_hyperbolic_range_eV": 0.0, "absorption_of_a_small_sphere_in_water_um2_per_um3": {"400 to 700 nm": 8.1, "700 to 1350 nm": 1.8}, "mean_interband_ε2_from_800_to_2500_nm": 62}, "ground_state": {"method": "r²SCAN", "program": "dft", "energy_above_hull_meV_per_atom": 112, "magnetic_order": "none"}, "notes_on_the_results": {"notes": ["The free electrons' plasma energy is 7.69 eV (8.1 across c and 6.8 along c). The plasmon is given for light polarised across c, where the crystal conducts best. With the transitions between bands, the lowest plasmon lies at 10.27 eV, where that polarisation's ε₁ rises through zero and ε₂, with the free electrons' part, is 1.5.", "For light polarised across c, the ε₂ of the transitions between bands is already over 1 at 0.3 eV, the lowest energy that is looked at, so no onset is given. A clear window, in which it stays under 1 just above the plasmon, is looked for only where the plasmon lies under 5 eV.", "The absorption of a small sphere of it in water has no strong, clear peak between 0.5 and 5 eV, but rises to 140 μm² per μm³ by 5 eV. The sphere's plasmon needs ε₁ near −3.5 and a small ε₂."]}, "run_times": {"this_property": ["r²SCAN single point with independent-particle optics (4 atoms, 864 k-points, 60 bands, k·p interpolation between the k-points): 56 s on 4 vCPUs (Intel Xeon)."]}}